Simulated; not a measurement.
{"formula": "Sr3SbI3", "space_group": "Pm-3m", "property": "spin–orbit splittings at the band edges", "method": {"name": "r²SCAN with spin–orbit coupling", "program": "dft", "known_error": "In our tests on 11 semiconductors with no atom heavier than tellurium, r²SCAN's split-off energies were typically 5% under the measured ones (in Carrier and Wei, arXiv:cond-mat/0403409), while its gaps are usually too narrow, and its spin splittings have had only one test against measurement (Sakano et al., arXiv:1205.3005)."}, "notes": ["The bands, and so the gap, were made self-consistent with spin–orbit coupling, with no atom moved.", "The crystal has an inversion, which with time reversal keeps every level twofold, so no band's spins are split.", "The remaining notes are on the crystal's structure and ground state.", "The gap in r²SCAN+rVV10 is typically 20 to 30% too narrow, by our tests.", "With spin–orbit coupling a gap in r²SCAN+rVV10 is usually too narrow, so it needn't be nearer the real one than the gap without."], "caution": "The crystal's structure or ground state is in some doubt; see the notes after the results.", "values": {"r²SCAN_gap_without_the_coupling_eV": 1.59, "r²SCAN_gap_with_the_coupling_eV": 1.43, "valence_top_at": "Γ", "conduction_bottom_at": "Γ", "valence_split_off_energy_eV": 0.5, "valence_spin_splitting_meV": 0, "valence_spin_splitting_coefficient_α_eV_Å": 0, "conduction_split_off_energy_eV": 0.002, "conduction_spin_splitting_meV": 0, "conduction_spin_splitting_coefficient_α_eV_Å": 0}, "structure": {"cell": {"a": 6.637}, "sites": [["Sr", "3c", 0, 0.5, 0.5], ["Sb", "1b", 0.5, 0.5, 0.5], ["I", "3d", 0.5, 0, 0]], "relaxed_in": "r²SCAN+rVV10", "starting_structure": "a calculated one from the Open Quantum Materials Database"}, "ground_state": {"method": "r²SCAN+rVV10", "program": "dft", "energy_above_hull_meV_per_atom": 9, "magnetic_order": "none"}, "notes_on_the_results": {"notes": ["Without the coupling, the valence edge at Γ is a threefold level. With it, the edge there is fourfold, counting spins, and a twofold level lies 501 meV lower, which is the split-off energy.", "Without the coupling, the conduction edge at Γ is a threefold level. The coupling splits it by under 3.0 meV.", "The remaining notes are on the crystal's structure and ground state.", "The crystal lies 9 meV per atom above another structure of this formula, one from the Materials Project in space group I4_132."]}, "run_times": {"this_property": ["r²SCAN single point, 2 runs (7 atoms): 5 s (32 k-points) and 15 s (128 k-points) on 4 vCPUs (Intel Xeon).", "r²SCAN single point with band energies, 2 runs (7 atoms, 32 k-points): 10 s (bands at 2 k-points) and 17 s (bands at 19 k-points) on 4 vCPUs (Intel Xeon).", "r²SCAN+SOC single point with band energies (7 atoms, 32 k-points, with a search for the band edges over many further k-points): 7 s on 16 vCPUs (Intel Xeon).", "Together these used 5.0 vCPU-minutes."]}}